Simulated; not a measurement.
{"formula": "VP4O12", "space_group": "Pbcn", "property": "electric field gradients and quadrupole couplings", "method": {"name": "r²SCAN+U (U = 1 eV on V)", "program": "dft", "known_error": "In our tests on 74 crystals, none a known magnet or with a U, 83 quadrupole couplings lay typically 10% from the measured ones, but small ones can be far off, and in four salts with nearly degenerate d orbitals Fe's Mössbauer splittings were mostly 1.6 to 3 times too large."}, "notes": ["The gradients are for atoms at rest. Vzz is the tensor's principal value of largest size. A coupling is the size of eQVzz/h, for the isotope's tabulated quadrupole moment Q (Stone, IAEA, INDC(NDS)-0833, 2021). A site's number counts its element's sites in the structure's order.", "The gradients are those of the magnetic state, whose order, uneven filling of the orbitals or slight distortion can give a site a gradient or an asymmetry that the structure's symmetry forbids. Where it makes a site's atoms differ, the largest is given. An NQR line leaves out the hyperfine field of that order, which would split it.", "The remaining notes are on the crystal's structure and ground state.", "r²SCAN+U can choose the wrong magnetic order, or give one to a crystal that really has none.", "A U can give moments to a compound with one d electron that really has none, as it does the metal SrVO₃, and VO₂, whose ions really pair."], "caution": "The crystal's structure or ground state is in some doubt; see the notes after the results.", "structure": {"cell": {"a": 13.002, "b": 7.985, "c": 8.977}, "sites": [["V", "4c", 0, 0.1593, 0.25], ["P", "8d", 0.1516, 0.3198, 0.0043], ["P", "8d", 0.1452, 0.047, 0.5202], ["O", "8d", 0.0666, 0.0251, 0.6414], ["O", "8d", 0.073, 0.3033, 0.1304], ["O", "8d", 0.13, 0.4236, 0.8757], ["O", "8d", 0.1134, 0.1569, 0.3929], ["O", "8d", 0.1787, 0.1299, 0.9587], ["O", "8d", 0.2449, 0.1251, 0.5919]], "relaxed_in": "r²SCAN+U (U = 1 eV on V)", "starting_structure": "a calculated one from the Materials Project"}, "values": {"sites": {"V": {"Vzz_1e21_V_per_m2": 6.86, "asymmetry": 0.06, "Vzz_axis": "at 39° to its shortest bond (to O)", "isotope": "51V", "quadrupole_coupling_size_MHz": 8.62, "highest_NQR_line_MHz": 1.85}, "P1": {"Vzz_1e21_V_per_m2": -8.56, "asymmetry": 0.34}, "P2": {"Vzz_1e21_V_per_m2": -4.79, "asymmetry": 0.78}, "O1": {"Vzz_1e21_V_per_m2": 9.82, "asymmetry": 0.17, "isotope": "17O", "quadrupole_coupling_size_MHz": 6.08, "highest_NQR_line_MHz": 1.81}, "O2": {"Vzz_1e21_V_per_m2": 9.62, "asymmetry": 0.39, "isotope": "17O", "quadrupole_coupling_size_MHz": 5.95, "highest_NQR_line_MHz": 1.74}, "O3": {"Vzz_1e21_V_per_m2": 6.76, "asymmetry": 0.15, "isotope": "17O", "quadrupole_coupling_size_MHz": 4.18, "highest_NQR_line_MHz": 1.25}, "O4": {"Vzz_1e21_V_per_m2": 9.65, "asymmetry": 0.24, "isotope": "17O", "quadrupole_coupling_size_MHz": 5.98, "highest_NQR_line_MHz": 1.77}, "O5": {"Vzz_1e21_V_per_m2": 13.6, "asymmetry": 0.33, "isotope": "17O", "quadrupole_coupling_size_MHz": 8.44, "highest_NQR_line_MHz": 2.48}, "O6": {"Vzz_1e21_V_per_m2": 13.3, "asymmetry": 0.47, "isotope": "17O", "quadrupole_coupling_size_MHz": 8.21, "highest_NQR_line_MHz": 2.37}}}, "ground_state": {"method": "r²SCAN+U", "program": "dft", "energy_above_hull_meV_per_atom": 14, "magnetic_order": "ferromagnetic", "kind_of_order_is_decided_in_this_method": false}, "notes_on_the_results": {"notes": ["Among the atoms of V, Vzz lies along 2 different directions.", "By Löwdin's projections, V's d orbitals hold 3.02 electrons, and dxy + dx²−y² − (dxz + dyz)/2 − dz² is +0.53, with z along the axis of Vzz. These counts move charge from anions to cations, so they compare only between sites with like neighbours, and to about 0.03 electron. A positive imbalance makes Vzz more positive, but uneven p orbitals, which aren't counted, often outweigh it.", "The remaining notes are on the crystal's structure and ground state.", "The magnetic order is undecided, since the lowest states are too close to rank with confidence.", "The electrons with a U may settle in several states, and this is the lowest that a search found in this cell."]}, "run_times": {"this_property": ["r²SCAN+U single point with electric field gradients (68 atoms, 48 k-points, spin-polarised): 62 s on 16 vCPUs (AMD EPYC).", "r²SCAN+U single point (68 atoms, 48 k-points, spin-polarised): 97 s on 16 vCPUs (AMD EPYC).", "Together these used 42 vCPU-minutes."]}}